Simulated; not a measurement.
{"formula": "Ru2CuZn", "space_group": "P4mm", "property": "orbital make-up of the electronic states", "method": {"name": "r²SCAN, with Löwdin's projections of the states", "program": "our DFT code", "known_error": "In our tests on 61 crystals, our DFT code and VASP agreed within 0.05 eV on a centre and 1 point on a share nine times in ten, but another choice of orbitals often changes a share by 10 to 60% of itself, and typically moves a centre by 0.1 eV, or by 0.3 for an early metal's d and 0.7 for a metal's p."}, "notes": ["Our DFT code projects the states on free atoms' orbitals, made orthogonal by Löwdin's method, and our own script averages over energy, so counts and shares are approximate.", "A shell's centre is the mean energy of the middle 80% of its filled states, over all its element's atoms, and its marks are the means around their 10% and 90% points. Its count includes its share of the bonds, so a formally empty shell has one too.", "In our tests against measurement (in arXiv:1505.05245 and arXiv:2007.11150), r²SCAN put the d states of Zn and Cd 1.6 to 3.2 eV too high.", "Energies are from the Fermi level, and states are counted down to −12 eV, or −17 for Zn 3d. A shell may have gaps between its marks, so its centre is a mean and needn't be a level. Weight in a distant band can pull a mark far out, and the centre too.", "Densities of states are of both spins, and are converged to about 5%, except beside narrow peaks and in dips. Those at the Fermi level are averaged over about 0.1 eV, so beside a steep edge they take in its tail.", "The rest of the states lies in shells that aren't named, such as most elements' outer s, or in no orbital, as between the atoms. Most metals' empty p shells aren't projected on, so their neighbours' counts and shares take in part of that weight."], "structure": {"cell": {"a": 2.76, "c": 6.846}, "sites": [["Ru", "1a", 0, 0, 0], ["Ru", "1b", 0.5, 0.5, 0.2408], ["Cu", "1a", 0, 0, 0.5026], ["Zn", "1b", 0.5, 0.5, 0.7331]], "relaxed_in": "r²SCAN", "starting_structure": "a calculated one from the Alexandria database"}, "values": {"filled_shells": {"Ru 4d": {"electrons_per_atom": 7.3, "centre_eV": -2.9, "lower_mark_eV": -5.3, "upper_mark_eV": -0.7}, "Cu 3d": {"electrons_per_atom": 9.8, "centre_eV": -2.92, "lower_mark_eV": -4.3, "upper_mark_eV": -1.6}, "Zn 3d": {"electrons_per_atom": 10.0, "centre_eV": -7.37, "lower_mark_eV": -7.8, "upper_mark_eV": -6.6}}, "states_at_the_fermi_level_per_eV_per_atom": 0.47, "mean_states_per_eV_per_atom_in_ranges_from_the_fermi_level": {"−1.5 to 0 eV": 0.88, "−0.3 to 0 eV": 0.62, "0 to 0.3 eV": 0.4, "0 to 1.5 eV": 0.63}, "shares_at_the_fermi_level_percent": {"Ru 4d": 75, "Cu 3d": 7, "Zn 3d": 1, "the rest": 17}, "states_at_the_fermi_level_per_eV_per_atom_of_its_element": {"Ru 4d": 0.7, "Cu 3d": 0.14, "Zn 3d": 0.013}}, "ground_state": {"method": "r²SCAN", "program": "our DFT code", "energy_above_hull_meV_per_atom": 71, "magnetic_order": "none"}, "notes_on_the_results": {"notes": ["Within 1.5 eV of the Fermi level the density of states, per eV and atom and averaged over about 0.1 eV, is highest (1.23) at the lower end of that range. Within 1.5 eV of the Fermi level it is lowest (0.32) at +0.40 eV."]}, "run_times": {"this_property": ["Our DFT code, r²SCAN single point with density of states (4 atoms, 845 k-points, 5,760-point k-mesh for the density of states): 69 s on 4 vCPUs (Intel Xeon)."]}}